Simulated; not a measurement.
{"material": "amorphous SiO₂/largely crystalline HfO₂ with an oxide layer of 50% Nb and 50% Zr, at 10.9×10¹⁴ cations/cm²", "family": "thinner and thicker dipole layers between amorphous silica and largely crystalline hafnia", "design": {"dopant": "Zr", "codopant": "Nb", "share": 50, "cations": 12}, "added_cations_1e14_per_cm2": {"Nb": 5.44, "Zr": 5.44}, "method": "Learned potentials made this structure. NEP89 quenched the two films, and PET-MAD relaxed them, and then, with every mass set to 25 u, melted the middle of the stack at 5000 K, held it at 3200 K for 4.5 ps, cooled it to 1400 K in 9 ps and then to 100 K, and relaxed it. r²SCAN at 500 eV (PAW, Γ point, dipole correction) then relaxed it for up to 12 steps, towards 0.12 eV/Å. Atoms tagged 0 stayed where the potentials put them, and those tagged 2 moved as one body. The undoped stacks' and crystalline oxides' values were calculated beforehand in the DFT code, with the same PAW files. A threshold shift is the vacuum step of a blank, which is the same stack with a layer of HfO₂, less this stack's. The blank's layer has as many cations as this one. What HSE06 adds to the blank is taken from a blank with eight. No cell was tested for whether bonds still join the silica to the hafnia.", "check_against_measurements": "At this dose the method failed its check. With La, Al and Y, mean shifts from the blank were 0.37 V off, where predicting no shift gives 0.29, though the three came out in the measured order. From the stack with no layer, which wasn't the check's zero, they were 0.20 V off. The measured values were interpolated or scaled from other doses, and the other elements and quantities are unchecked at this one. No measured shift was compared for Nb. No measured shift was compared for Zr.", "limits": "There is no silicon channel, gate metal or fixed charge, and the layer was put at the interface by hand. The potentials have no explicit long-range electrostatics. PET-MAD's energies favour large dipoles more than r²SCAN's do, so it probably exaggerates differences between layers. The slab's free faces can set its gap. The melt's height is fixed by an assumed volume for each oxide, which the added thickness mostly repeats.", "note": "This is one small glass. Its step scatters from glass to glass by 0.6 to 1.2 V, depending on the layer, so only the mean of many is a prediction. A state's shares are as the DFT code divides it among the atoms, and another division would give other shares.", "zero_of_the_shifts": "The blank only adds HfO₂ to HfO₂, which should shift nothing, yet its vacuum step lies 0.41 ± 0.05 V from that of the stack with no layer, for an unknown cause. So the zero of these shifts is unsure by about that much, and those from the blank were mostly more negative than the measured ones. This layer's mean shift is negative from the blank and positive from the stack with no layer, so the calculation doesn't show which way it moves a threshold.", "threshold_shift_of_all_cells_V": {"mean": -0.252, "standard_error": 0.07, "cells": 127, "mean_from_the_stack_with_no_layer": 0.148}, "r2SCAN": {"vacuum_step_hafnia_less_silica_eV": -1.099, "slab_gap_eV": 3.414, "highest_filled_state_shares": {"O": 0.95, "Si": 0.0, "Hf": 0.04, "Zr": 0.0, "Nb": 0.01}, "lowest_empty_state_shares": {"O": 0.31, "Si": 0.0, "Hf": 0.06, "Zr": 0.0, "Nb": 0.63}, "threshold_shift_V": -0.746, "largest_force_left_eV_per_angstrom": 0.078, "dopants": {"Nb": {"effective_coordination_number": 4.98, "oxygen_bond_angstrom": 1.942, "share_of_its_oxygens_on_Si": 0.3, "share_of_its_oxygens_on_Hf": 0.4}, "Zr": {"effective_coordination_number": 5.34, "oxygen_bond_angstrom": 2.075, "share_of_its_oxygens_on_Si": 0.19, "share_of_its_oxygens_on_Hf": 0.46}}, "Si_O_Si_bridges": 42, "oxygens_on_one_Si": 12, "O_O_bonds": 0}, "structure_from_the_learned_potentials": {"cell_angstrom": [10.5, 10.5, 31.0], "elements": "O O Si O O O O Si Si O O Si O O O Si O O Si Si Si O O Si O O O Si O O Si Si O O O O O Si Si O O O Si Si O O Si O O Si O O O O O O O O O Si O Si Si O O O O Si Si O O Si O Hf O Hf O Hf Hf O O Hf Hf O O O O Hf O O O O O O O Hf O Hf O Hf O Hf O O Hf O O Hf O O O Hf O Hf O O O O O Hf O O O Hf O O O O Hf Hf O Hf Hf Hf O O O Hf O O O O O Hf O O O O O O Zr O Nb Zr Nb O O Zr O O O Zr Zr O O O Nb Nb O O O O O O O O O O Zr O O Nb Nb", "tags": "011101000101001110010010000011001100010010101110111010100001101011110111112211121121222211222112111112122111222222221111121112121221121222211222111111111111111111111111111111111111111", "positions_angstrom": [[2.293, 9.936, 7.256], [7.726, 0.805, 10.276], [6.743, 10.102, 15.289], [3.004, 4.661, 11.281], [10.026, 10.475, 7.461], [3.273, 6.362, 13.678], [7.614, 9.796, 6.152], [3.198, 8.731, 6.661], [0.568, 2.601, 8.729], [2.927, 8.251, 18.175], [9.346, 1.275, 5.364], [0.479, 1.149, 12.948], [1.461, 1.271, 8.737], [9.196, 4.045, 5.496], [5.669, 2.848, 11.332], [6.482, 6.611, 9.75], [9.463, 9.37, 11.052], [6.15, 9.936, 8.308], [1.002, 10.329, 8.155], [6.733, 3.994, 11.583], [3.392, 6.002, 7.538], [3.493, 7.612, 7.814], [5.732, 6.958, 13.017], [0.441, 7.893, 5.861], [5.853, 1.203, 6.346], [0.282, 7.858, 7.503], [1.754, 5.787, 7.604], [6.083, 5.442, 6.803], [7.807, 7.57, 9.83], [5.1, 0.406, 10.578], [0.398, 6.431, 8.313], [9.341, 2.633, 6.285], [6.655, 5.278, 10.637], [3.519, 2.468, 10.04], [2.081, 8.043, 5.589], [0.166, 2.857, 7.187], [4.703, 9.292, 6.18], [3.005, 3.995, 9.795], [6.062, 10.117, 6.691], [10.09, 9.16, 5.28], [0.654, 5.404, 12.283], [6.029, 2.026, 8.807], [5.43, 8.152, 11.92], [9.2, 10.286, 6.056], [1.032, 9.407, 9.51], [1.446, 3.819, 9.317], [0.589, 9.417, 11.038], [9.614, 5.577, 7.717], [9.57, 1.386, 12.178], [4.462, 1.799, 11.168], [9.792, 2.327, 9.672], [6.267, 6.156, 8.246], [4.077, 8.832, 12.438], [4.55, 5.86, 6.336], [1.26, 0.066, 11.952], [10.116, 6.56, 5.349], [7.469, 5.895, 6.03], [5.995, 3.833, 6.807], [8.076, 2.392, 7.264], [6.302, 0.584, 9.498], [6.941, 8.852, 11.915], [9.087, 5.544, 6.141], [8.791, 1.916, 10.86], [3.85, 4.76, 8.507], [1.3, 2.588, 12.982], [1.095, 8.012, 11.814], [5.275, 7.472, 10.44], [0.13, 6.658, 11.497], [6.465, 2.39, 7.289], [8.162, 3.312, 11.37], [0.285, 6.529, 9.894], [8.292, 8.26, 11.224], [6.509, 4.698, 22.065], [8.181, 0.734, 21.55], [4.69, 0.509, 23.711], [8.182, 1.77, 25.29], [8.737, 9.959, 19.936], [2.812, 8.432, 20.31], [0.02, 6.082, 15.751], [6.428, 2.922, 25.718], [3.233, 8.954, 15.322], [6.638, 8.843, 19.987], [9.928, 4.356, 24.187], [2.852, 4.592, 22.02], [4.69, 5.758, 23.705], [9.935, 0.48, 25.664], [1.179, 0.514, 23.706], [4.684, 7.018, 25.287], [8.721, 2.436, 17.395], [4.632, 9.351, 20.279], [9.938, 8.171, 25.716], [8.186, 8.486, 23.903], [4.687, 8.485, 23.898], [6.598, 9.852, 21.942], [4.404, 10.498, 17.382], [4.683, 1.77, 25.29], [2.893, 7.171, 21.924], [4.603, 5.876, 21.535], [6.37, 1.879, 21.576], [6.618, 3.398, 20.283], [4.777, 4.207, 20.356], [1.18, 1.771, 25.288], [5.779, 2.953, 15.725], [1.179, 3.238, 23.897], [1.182, 7.021, 25.283], [2.901, 9.873, 22.01], [6.636, 0.252, 19.208], [1.204, 5.936, 21.614], [6.439, 0.48, 25.661], [4.682, 3.232, 23.895], [2.932, 5.729, 25.649], [9.935, 9.608, 24.19], [8.178, 5.764, 23.706], [2.931, 4.351, 24.184], [8.18, 3.237, 23.899], [1.174, 5.762, 23.703], [2.984, 1.857, 21.818], [0.956, 7.306, 20.054], [6.24, 7.096, 21.242], [10.021, 3.321, 20.506], [9.044, 4.778, 15.793], [2.932, 8.168, 25.715], [4.278, 6.592, 16.601], [4.638, 0.58, 21.438], [9.892, 7.174, 21.989], [6.433, 5.729, 25.663], [8.175, 9.753, 14.62], [6.432, 8.17, 25.72], [3.042, 5.844, 17.92], [6.438, 9.604, 24.192], [8.19, 0.513, 23.708], [1.229, 0.732, 21.594], [8.066, 6.074, 21.566], [6.431, 4.355, 24.189], [9.927, 1.871, 21.929], [9.93, 2.922, 25.716], [2.932, 0.479, 25.657], [8.184, 7.018, 25.291], [2.931, 2.92, 25.715], [9.532, 10.2, 17.319], [9.92, 9.815, 22.086], [1.185, 8.488, 23.893], [9.929, 5.73, 25.659], [2.936, 9.604, 24.19], [3.449, 1.746, 15.738], [5.776, 0.513, 14.364], [9.01, 7.566, 16.292], [3.67, 6.451, 19.738], [0.317, 0.375, 14.354], [1.163, 4.581, 20.064], [4.55, 2.086, 17.674], [10.012, 4.618, 22.076], [4.616, 2.052, 14.446], [9.891, 9.426, 15.485], [5.185, 5.537, 14.048], [0.653, 7.884, 14.725], [6.032, 8.678, 15.677], [7.096, 7.065, 16.802], [9.124, 7.047, 11.98], [1.194, 6.01, 17.272], [4.148, 1.646, 19.635], [2.565, 8.168, 13.657], [2.869, 3.268, 20.291], [1.116, 2.072, 20.029], [3.892, 1.588, 12.667], [1.121, 9.732, 20.182], [2.059, 4.334, 13.109], [4.229, 8.74, 16.92], [1.287, 4.84, 14.685], [8.394, 7.532, 20.016], [6.262, 2.931, 18.312], [3.327, 3.754, 18.11], [7.236, 5.432, 17.858], [6.414, 4.419, 13.12], [3.904, 3.968, 13.94], [6.411, 5.668, 15.419], [8.412, 2.062, 19.914], [7.033, 0.473, 16.64], [7.481, 3.883, 16.662], [6.05, 8.13, 18.187], [8.3, 4.587, 20.213], [8.2, 0.791, 18.145], [10.02, 8.504, 20.594]]}, "structure_after_r2SCAN": {"cell_angstrom": [10.5, 10.5, 31.0], "elements": "O O Si O O O O Si Si O O Si O O O Si O O Si Si Si O O Si O O O Si O O Si Si O O O O O Si Si O O O Si Si O O Si O O Si O O O O O O O O O Si O Si Si O O O O Si Si O O Si O Hf O Hf O Hf Hf O O Hf Hf O O O O Hf O O O O O O O Hf O Hf O Hf O Hf O O Hf O O Hf O O O Hf O Hf O O O O O Hf O O O Hf O O O O Hf Hf O Hf Hf Hf O O O Hf O O O O O Hf O O O O O O Zr O Nb Zr Nb O O Zr O O O Zr Zr O O O Nb Nb O O O O O O O O O O Zr O O Nb Nb", "tags": "011101000101001110010010000011001100010010101110111010100001101011110111112211121121222211222112111112122111222222221111121112121221121222211222111111111111111111111111111111111111111", "positions_angstrom": [[2.293, 9.936, 7.256], [7.743, 0.795, 10.279], [7.078, 10.086, 14.995], [3.051, 4.653, 11.238], [10.026, 10.475, 7.461], [3.224, 6.278, 13.54], [7.614, 9.796, 6.152], [3.198, 8.731, 6.661], [0.568, 2.601, 8.729], [3.463, 8.018, 17.86], [9.346, 1.275, 5.364], [0.63, 1.2, 12.801], [1.461, 1.271, 8.737], [9.196, 4.045, 5.496], [5.66, 2.799, 11.357], [6.539, 6.531, 9.762], [9.488, 9.349, 11.024], [6.15, 9.936, 8.308], [1.002, 10.329, 8.155], [6.724, 3.951, 11.644], [3.392, 6.002, 7.538], [3.493, 7.612, 7.814], [5.669, 6.933, 13.094], [0.441, 7.893, 5.861], [5.853, 1.203, 6.346], [0.282, 7.858, 7.503], [1.754, 5.787, 7.604], [6.083, 5.442, 6.803], [7.856, 7.5, 9.848], [5.112, 0.382, 10.538], [0.398, 6.431, 8.313], [9.341, 2.633, 6.285], [6.711, 5.178, 10.612], [3.531, 2.453, 9.986], [2.081, 8.043, 5.589], [0.166, 2.857, 7.187], [4.703, 9.292, 6.18], [3.013, 3.982, 9.766], [6.062, 10.117, 6.691], [10.09, 9.16, 5.28], [0.726, 5.438, 12.259], [6.029, 2.026, 8.807], [5.48, 8.07, 11.919], [9.2, 10.286, 6.056], [1.038, 9.36, 9.456], [1.452, 3.814, 9.31], [0.613, 9.417, 10.982], [9.614, 5.577, 7.717], [9.653, 1.369, 12.151], [4.461, 1.764, 11.104], [9.778, 2.354, 9.666], [6.267, 6.156, 8.246], [4.143, 8.85, 12.295], [4.55, 5.86, 6.336], [1.333, 0.122, 11.762], [10.116, 6.56, 5.349], [7.469, 5.895, 6.03], [5.995, 3.833, 6.807], [8.076, 2.392, 7.264], [6.326, 0.583, 9.488], [6.979, 8.778, 11.932], [9.087, 5.544, 6.141], [8.811, 1.904, 10.872], [3.85, 4.76, 8.507], [1.411, 2.638, 12.815], [1.132, 8.04, 11.778], [5.33, 7.364, 10.46], [0.176, 6.68, 11.49], [6.465, 2.39, 7.289], [8.15, 3.244, 11.469], [0.289, 6.536, 9.888], [8.335, 8.224, 11.227], [6.997, 4.634, 21.739], [8.631, 0.664, 21.24], [5.167, 0.443, 23.391], [8.659, 1.705, 24.97], [9.145, 9.856, 19.678], [3.28, 8.342, 20.008], [0.315, 6.204, 15.734], [6.905, 2.856, 25.399], [3.643, 8.819, 15.134], [7.104, 8.75, 19.681], [10.405, 4.29, 23.868], [3.323, 4.532, 21.725], [5.166, 5.693, 23.385], [10.412, 0.414, 25.344], [1.655, 0.448, 23.386], [5.161, 6.952, 24.967], [9.011, 2.521, 17.02], [5.097, 9.252, 19.977], [10.414, 8.105, 25.397], [8.662, 8.421, 23.584], [5.164, 8.42, 23.578], [7.051, 9.784, 21.626], [4.787, 10.423, 17.154], [5.16, 1.705, 24.97], [3.379, 7.108, 21.619], [5.085, 5.795, 21.224], [6.842, 1.818, 21.25], [7.087, 3.359, 19.985], [5.232, 4.093, 20.086], [1.656, 1.705, 24.969], [5.895, 2.952, 15.608], [1.656, 3.172, 23.577], [1.658, 6.956, 24.964], [3.36, 9.799, 21.677], [7.056, 0.179, 18.935], [1.682, 5.872, 21.305], [6.915, 0.414, 25.342], [5.159, 3.167, 23.575], [3.408, 5.663, 25.329], [10.412, 9.542, 23.87], [8.654, 5.698, 23.386], [3.407, 4.286, 23.865], [8.656, 3.171, 23.579], [1.65, 5.696, 23.384], [3.444, 1.784, 21.555], [1.431, 7.23, 19.762], [6.723, 7.024, 20.933], [10.494, 3.253, 20.195], [9.148, 5.213, 16.072], [3.409, 8.103, 25.395], [4.455, 6.18, 16.024], [5.11, 0.496, 21.123], [10.354, 7.118, 21.674], [6.91, 5.663, 25.343], [8.509, 9.755, 14.313], [6.909, 8.104, 25.4], [3.402, 5.738, 17.66], [6.914, 9.538, 23.873], [8.667, 0.447, 23.388], [1.697, 0.648, 21.275], [8.554, 6.0, 21.238], [6.908, 4.29, 23.869], [10.381, 1.801, 21.602], [10.406, 2.857, 25.397], [3.409, 0.414, 25.337], [8.66, 6.953, 24.971], [3.408, 2.854, 25.395], [9.94, 10.381, 17.123], [10.418, 9.744, 21.767], [1.661, 8.422, 23.573], [10.405, 5.664, 25.339], [3.412, 9.538, 23.87], [3.688, 1.589, 15.563], [6.041, 0.519, 14.145], [9.414, 7.771, 16.286], [4.12, 6.312, 19.454], [0.627, 0.441, 14.218], [1.641, 4.508, 19.767], [4.867, 2.026, 17.41], [10.479, 4.562, 21.754], [4.784, 2.006, 14.249], [10.176, 9.525, 15.329], [5.18, 5.537, 14.213], [0.918, 7.945, 14.652], [6.444, 8.627, 15.441], [7.61, 6.897, 16.613], [9.178, 7.044, 12.008], [1.533, 6.001, 17.184], [4.557, 1.535, 19.361], [2.718, 8.147, 13.538], [3.324, 3.188, 20.051], [1.588, 1.993, 19.734], [3.882, 1.511, 12.598], [1.583, 9.652, 19.846], [2.151, 4.388, 13.067], [4.736, 8.719, 16.669], [1.274, 4.781, 14.644], [8.874, 7.427, 19.663], [6.668, 2.723, 18.069], [3.705, 3.676, 17.872], [7.176, 5.316, 17.794], [6.372, 4.368, 13.153], [3.946, 3.932, 13.946], [6.802, 5.654, 15.233], [8.868, 2.01, 19.591], [7.385, 0.462, 16.333], [7.61, 3.892, 16.505], [6.422, 8.016, 17.891], [8.792, 4.526, 19.88], [8.519, 0.884, 17.845], [10.478, 8.445, 20.284]]}, "run_times": ["melt and quench of 2 cells with the learned potential PET-MAD, 64 runs (183 atoms): 2,606 to 5,944 s each on 4 vCPUs (AMD EPYC, Intel Xeon).", "r²SCAN relaxation, 127 runs (183 atoms): 111 to 763 s each on 16 vCPUs (AMD EPYC, Intel Xeon).", "HSE06 single point, 4 runs (183 atoms): 611 to 882 s each on 16 vCPUs (AMD EPYC, Intel Xeon)."]}